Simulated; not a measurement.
{"formula": "Nb15Ru", "space_group": "Pm-3m", "property": "optical response and colour of a metal", "method": {"name": "r²SCAN", "program": "dft", "known_error": "In our tests on 21 metals, its reflectance near 633 nm missed the measured one by 4 percentage points in the median, but by 19 to 28 in copper, TiN and AuAl₂, and in an earlier test by 38 in VN."}, "notes": ["The spectrum is that of independent particles, without local fields or spin–orbit coupling. The free electrons' damping isn't calculated, but taken as 0.1 eV. The transitions between bands are smeared by 0.1 eV, and their lifetimes, which would smooth peaks and dips, are left out.", "A reflectance is a flat surface's at normal incidence, and the colour is that of its mirror reflection in daylight. They and ε are means over polarisations. The film is free-standing and has that mean ε, and the sunlight is AM1.5G. The sphere is far smaller than the wavelength, and a value for a range is a mean over photon energy.", "The lowest plasmon is taken as the first energy at which ε₁ rises through zero with an ε₂ under 2, or under 5 if that zero is sharp. The strongest peak of energy loss can lie far higher. Over 8 eV ε₁ often grazes zero, so the plasmon can be many eV wide, and another zero could have counted. Its energy hasn't been tested against measurement."], "structure": {"cell": {"a": 6.563}, "sites": [["Nb", "1a", 0, 0, 0], ["Nb", "3c", 0, 0.5, 0.5], ["Nb", "3d", 0.5, 0, 0], ["Nb", "8g", 0.2534, 0.2534, 0.2534], ["Ru", "1b", 0.5, 0.5, 0.5]], "relaxed_in": "r²SCAN", "starting_structure": "a guess, made by putting other elements into another crystal's structure, and relaxing or resizing it with learned potentials"}, "values": {"unscreened_plasma_energy_of_free_electrons_eV": 7.04, "lowest_plasmon_eV": 10.72, "interband_onset_eV": null, "reflectance_percent": {"450 nm": 59, "550 nm": 61, "633 nm": 61, "650 nm": 60}, "permittivity_at_633_nm": {"ε1": -4.0, "ε2": 26}, "interband_ε2": {"0.5 eV": 72, "0.75 eV": 32, "1 eV": 19, "1.25 eV": 20, "1.5 eV": 26, "2 eV": 26, "3 eV": 18, "5 eV": 18}, "plasmonic_quality_−ε1/ε2_at_633_nm": 0.15, "colour_CIELAB": {"L*": 82, "a*": 0, "b*": 2, "C*": 2}, "sunlight_absorbed_by_an_opaque_piece_percent": 31, "daylight_through_a_10_nm_film_percent": 17, "absorption_of_a_small_sphere_in_water_um2_per_um3": {"400 to 700 nm": 12, "700 to 1350 nm": 4.1}, "mean_interband_ε2_from_800_to_2500_nm": 29}, "ground_state": {"method": "r²SCAN", "program": "dft", "energy_above_hull_meV_per_atom": 3, "magnetic_order": "none"}, "notes_on_the_results": {"notes": ["The mean ε₁ first rises through zero at 3.68 eV, but with an ε₂ of 16 that is too damped to count as a plasmon. The lowest zero that is sharp, or has little loss, is the plasmon at 10.72 eV.", "Up to 8 eV, the mean ε₂ of the transitions between bands has local peaks of 26 at 2.0 eV and 23 at 4.7 eV. It is already over 1 at 0.3 eV, the lowest energy that is looked at, so no onset is given. A clear window, in which it stays under 1 just above the plasmon, is looked for only where the plasmon lies under 5 eV.", "Between 0.5 and 5 eV, a small sphere of it in water absorbs with its most prominent peak at 4.20 eV, where its cross-section for each volume is 27 μm² per μm³ and ε is −0.32 + 16i. The sphere's plasmon needs ε₁ near −3.5 and a small ε₂."]}, "run_times": {"this_property": ["r²SCAN single point with independent-particle optics (16 atoms, 256 k-points, 275 bands, k·p interpolation between the k-points): 2.4 min on 4 vCPUs (AMD EPYC)."]}}